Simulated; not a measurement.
{"formula": "Na4SrGe2Se6", "space_group": "C2", "property": "relaxed structure and formation energy", "method": {"name": "r²SCAN+rVV10", "program": "dft"}, "notes": ["A learned potential took the relaxation's first steps, and DFT finished it. No distortion of lower symmetry was looked for, except any that an order of spins or orbitals brings, so the crystal may be unstable against one.", "The hull is built from a list of measured and predicted phases of these elements, in the same method. Most of those were relaxed by a learned potential and then loosely by DFT, which in a few left the potential's cell as it was.", "A label such as Na1 counts that element's sites, in the structure's order.", "Our list of phases has no other structure of this formula, so none was compared.", "The gap in r²SCAN+rVV10 is typically 20 to 30% too narrow, by our tests."], "values": {"formation_energy_eV_per_atom": -1.191, "energy_above_hull_meV_per_atom": 0, "cohesive_energy_eV_per_atom": 3.56, "band_gap_eV": 2.55, "gap_is_direct": false, "least_direct_gap_eV": 2.69, "density_g_per_cm3": 3.99, "volume_Å3_per_atom": 25.56, "magnetic_order": "none", "dimensions_of_bonding": 3, "is_polar": true, "nearest_neighbours_Å": {"Ge–Se": 2.36, "Na–Se": 2.96, "Sr–Se": 3.12}, "neighbours": {"Na1, Na2 and Na3": "6 Se at 2.96 to 3.12 Å [NaSe₆ octahedron, angles 81 to 99°]", "Na4": "6 Se (4 at 3.07 and 2 at 3.08 Å) [NaSe₆ octahedron, angles 85 to 98°]", "Sr": "6 Se at 3.12 Å [SrSe₆ octahedron, angles 86 to 97°]", "Ge": "3 Se at 2.36 Å and 1 Ge at 2.42 Å [GeSe₃, with angles of 111 and 112°]", "Se1, Se2 and Se3": "1 Ge at 2.36 Å, 4 Na at 2.96 to 3.12 Å and 1 Sr at 3.12 Å"}, "shortest_distances_of_other_pairs_Å": {"Na–Ge": 3.52, "Na–Na": 4.0}, "lowest_mixture_of_other_formulas": [{"formula": "Na4Ge2Se5", "space_group": "P-1", "share_of_atoms": 0.846, "formation_energy_eV_per_atom": -0.953, "structure_is_from": "the Materials Project"}, {"formula": "SrSe", "space_group": "Fm-3m", "share_of_atoms": 0.154, "formation_energy_eV_per_atom": -2.388, "structure_is_from": "the Materials Project"}], "energy_above_that_mixture_meV_per_atom": -17}, "structure": {"cell": {"a": 7.118, "b": 12.289, "c": 7.959, "beta": 107.31}, "sites": [["Na", "2a", 0, 0, 0], ["Na", "2a", 0, 0.3291, 0], ["Na", "2a", 0, 0.6544, 0], ["Na", "2b", 0, 0.1616, 0.5], ["Sr", "2b", 0, 0.4937, 0.5], ["Ge", "4c", 0.0517, 0.8276, 0.6594], ["Se", "4c", 0.2324, 0.8248, 0.2466], ["Se", "4c", 0.2377, 0.9878, 0.752], ["Se", "4c", 0.246, 0.6705, 0.7526]], "relaxed_in": "r²SCAN+rVV10", "before_relaxation": {"source": "a guess, made by putting other elements into another crystal's structure, and relaxing or resizing it with learned potentials", "space_group": "C2", "cell": {"a": 7.159, "b": 12.369, "c": 7.999, "beta": 107.4}, "sites": [["Na", "2a", 0, 0, 0], ["Na", "2a", 0, 0.3261, 0], ["Na", "2a", 0, 0.6532, 0], ["Na", "2b", 0, 0.1602, 0.5], ["Sr", "2b", 0, 0.4916, 0.5], ["Ge", "4c", 0.0517, 0.8263, 0.6594], ["Se", "4c", 0.2309, 0.8243, 0.2467], ["Se", "4c", 0.2384, 0.9853, 0.7523], ["Se", "4c", 0.2438, 0.6692, 0.7513]]}}, "notes_on_the_results": {"notes": ["Through their 6 Se, Na1 to Na3 each share edges with 8 Na, 2 Sr and 2 Ge, and corners with 2 Na (Na–Se–Na 174 to 175°), 2 Sr and 2 Ge. Through its 6 Se, Na4 shares edges with 6 Na and 3 Sr, and corners with 6 Na (Na–Se–Na 174 to 175°) and 6 Ge. Through its 6 Se, Sr shares edges with 9 Na, and corners with 6 Na and 6 Ge. Through its 3 Se, Ge shares edges with 3 Na, and corners with 6 Na and 3 Sr.", "The formation energy is relative to bcc Na, fcc Sr (ferromagnetic in r²SCAN+rVV10, unlike the real metal; the moments lower that metal by about 8 meV per Sr atom), diamond Ge and trigonal Se.", "The relaxed crystal is itself among the listed phases, one built by analogy with a form of Na₄EuGe₂Se₆.", "No moments survive from a start with parallel spins.", "The band gap is indirect, from a point near k = (0, 0.85, 0.5) to a point near k = (0.63, 0, −0.04). The least direct gap lies at a point near k = (0.63, 0, −0.04). Here k is in the reciprocal axes of the conventional cell."], "on_the_method": {"known_error": "On compounds with a large volume per atom in our tests, it missed measured formation enthalpies by 0.06 eV per atom and volumes by 1.7% on average. Its competing phases and elements may have used any of our builds. Put on one zero, their energies agreed within 0.13 meV per atom in nine of ten, but about one magnetic run in fifty ended in another state."}}, "run_times": {"relaxation_and_ground_state": ["The learned potential PET-MAD, first guess at the structure, which DFT may not use (13 atoms): 10 s on 4 vCPUs (AMD EPYC).", "r²SCAN+rVV10 single point (13 atoms, 30 k-points, spin-polarised): 51 s on 4 vCPUs (Intel Xeon).", "r²SCAN+rVV10 single point (13 atoms, 108 k-points): 22 s on 16 vCPUs (Intel Xeon).", "r²SCAN+rVV10 relaxation (13 atoms, 30 k-points, 6 steps): 9 s on 16 vCPUs (AMD EPYC).", "r²SCAN+rVV10 single point with band energies, 2 runs (13 atoms, 30 k-points): 22 s (bands at 70 k-points) and 27 s (bands at 29 k-points) on 16 vCPUs (Intel Xeon).", "r²SCAN+rVV10 single point with band energies (13 atoms, 30 k-points, bands at 15 k-points): 37 s on 4 vCPUs (Intel Xeon).", "Together these used 28 vCPU-minutes."]}}